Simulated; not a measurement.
{"formula": "Mg3(AsO4)2", "space_group": "P2_1/c", "property": "electronic permittivity and Born charges", "method": {"name": "HSE06 perturbation theory, with the ions held, on the structure from r²SCAN", "program": "dft", "known_error": "In our tests of HSE06 on 19 crystals without moments, the electronic permittivity was typically 2% from the measured one, and at worst 35% too low."}, "notes": ["The indices and the reflectance, at normal incidence, hold well below the gap and above the vibrations, and the polarisability is by Clausius and Mossotti's relation. A single permittivity is a mean over directions, and the single index and the reflectance follow from the mean electronic permittivity. The principal indices are listed lowest first, and the birefringence is their spread.", "Tensors have x along a and y in the plane of a and b, and a Born tensor is that of the atom at its site's listed position, with a row for each direction of the field. An element's sites are numbered in the structure's order.", "The structure's stability wasn't tested in HSE06.", "The remaining notes are on the crystal's structure and ground state.", "The gap in r²SCAN is typically 20 to 30% too narrow, by our tests."], "caution": "The crystal's structure or ground state is in some doubt; see the notes after the results.", "structure": {"cell": {"a": 5.313, "b": 8.326, "c": 9.012, "beta": 120.39}, "sites": [["Mg", "2a", 0, 0, 0], ["Mg", "4e", 0.0028, 0.1428, 0.6033], ["As", "4e", 0.349, 0.6961, 0.3054], ["O", "4e", 0.1727, 0.6244, 0.7413], ["O", "4e", 0.2014, 0.5654, 0.1403], ["O", "4e", 0.2652, 0.6474, 0.4573], ["O", "4e", 0.2899, 0.199, 0.115]], "relaxed_in": "r²SCAN", "starting_structure": "a calculated one from the Materials Project"}, "values": {"electronic_permittivity": 2.55, "refractive_index": 1.6, "principal_refractive_indices": [1.58, 1.59, 1.617], "birefringence": 0.037, "reflectance_below_the_gap": 0.053, "electronic_polarisability_Å3_per_formula_unit": 14.0, "electronic_permittivity_tensor": [[2.61, 0, -0.01], [0, 2.5, 0], [-0.01, 0, 2.53]], "born_charges_e": [{"site": "Mg1", "mean": 2.28, "tensor": [[2.29, 0.1, 0.25], [-0.04, 2.37, -0.35], [-0.18, 0.34, 2.18]]}, {"site": "Mg2", "mean": 2.03, "tensor": [[2.11, 0.02, -0.12], [-0.3, 2.04, -0.02], [0.01, 0.08, 1.93]]}, {"site": "As", "mean": 3.28, "tensor": [[3.44, 0.01, -0.09], [-0.03, 3.1, 0.03], [-0.02, -0.1, 3.29]]}, {"site": "O1", "mean": -1.56, "tensor": [[-1.43, -0.19, 0.08], [-0.34, -1.75, -0.37], [0.08, -0.34, -1.49]]}, {"site": "O2", "mean": -1.65, "tensor": [[-1.14, -0.08, 0.03], [-0.2, -1.82, -0.45], [-0.07, -0.38, -2.0]]}, {"site": "O3", "mean": -1.6, "tensor": [[-1.87, -0.11, 0.42], [-0.15, -1.39, 0.17], [0.52, 0.24, -1.55]]}, {"site": "O4", "mean": -1.63, "tensor": [[-2.26, 0.09, -0.44], [0.08, -1.37, -0.02], [-0.43, -0.12, -1.27]]}]}, "ground_state": {"method": "r²SCAN", "program": "dft", "energy_above_hull_meV_per_atom": 7, "magnetic_order": "none"}, "notes_on_the_results": {"notes": ["The remaining notes are on the crystal's structure and ground state.", "The crystal lies 7 meV per atom above another structure of this formula, one from the Materials Project in space group I-4."]}, "run_times": {"this_property": ["HSE06 single point (26 atoms, 8 k-points): 15 s on 16 vCPUs (Intel Xeon).", "HSE06 DFPT permittivity and Born charges with their ground state (26 atoms, 8 k-points, further k-points of its own for the field's response): 3.4 min on 16 vCPUs (Intel Xeon).", "Together these used 58 vCPU-minutes."]}}